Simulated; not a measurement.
{"formula": "NaAg3F4", "space_group": "Pmmn", "property": "spin–orbit splittings at the band edges", "method": {"name": "r²SCAN with spin–orbit coupling", "program": "dft", "known_error": "In our tests on 11 semiconductors with no atom heavier than tellurium, r²SCAN's split-off energies were typically 5% under the measured ones (in Carrier and Wei, arXiv:cond-mat/0403409), while its gaps are usually too narrow, and its spin splittings have had only one test against measurement (Sakano et al., arXiv:1205.3005)."}, "notes": ["The bands, and so the gap, were made self-consistent with spin–orbit coupling, with no atom moved.", "The crystal has an inversion, which with time reversal keeps every level twofold, so no band's spins are split.", "Coordinates of k are in the reciprocal axes of the conventional cell.", "The remaining notes are on the crystal's structure and ground state.", "r²SCAN puts Cu's and Ag's filled d levels too high, so such a compound's gap is typically 1 to 2 eV too narrow, and can close."], "values": {"r²SCAN_gap_without_the_coupling_eV": 0.58, "r²SCAN_gap_with_the_coupling_eV": 0.55, "valence_top_at": "zone-boundary point k = (0.5, 0.5, 0)", "conduction_bottom_at": "Γ", "valence_spin_splitting_meV": 0, "valence_spin_splitting_coefficient_α_eV_Å": 0, "conduction_spin_splitting_meV": 0, "conduction_spin_splitting_coefficient_α_eV_Å": 0}, "structure": {"origin_choice": 2, "cell": {"a": 4.777, "b": 7.016, "c": 7.66}, "sites": [["Na", "2a", 0.25, 0.25, 0.1921], ["Ag", "2b", 0.25, 0.75, 0.1174], ["Ag", "4e", 0.25, 0.0461, 0.651], ["F", "2a", 0.25, 0.25, 0.907], ["F", "2b", 0.25, 0.75, 0.813], ["F", "4e", 0.25, 0.5131, 0.3482]], "relaxed_in": "r²SCAN", "starting_structure": "a calculated one from the Alexandria database"}, "ground_state": {"method": "r²SCAN", "program": "dft", "energy_above_hull_meV_per_atom": 79, "magnetic_order": "none"}, "notes_on_the_results": {"notes": ["Without the coupling, neither edge is a threefold level that lies clear of the other bands, so no split-off energy is given."]}, "run_times": {"this_property": ["r²SCAN+SOC single point with band energies (16 atoms, 60 k-points, with a search for the band edges over many further k-points): 27 s on 16 vCPUs (Intel Xeon)."]}}